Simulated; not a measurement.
{"formula": "Bi3TiNbO9", "space_group": "I4mm", "property": "phonon spectrum", "method": {"name": "harmonic phonons by finite displacements in r²SCAN", "program": "Our DFT code for the forces and phonopy 4.13 for the interpolation, with our own scripts for the force constants and sums", "known_error": "In our tests of r²SCAN, 11 of 136 crystals with a measured structure had an imaginary mode, and in 7 crystals whose lowest mode was at 20i to 73i cm⁻¹, VASP's lay within 9 cm⁻¹ of it."}, "notes": ["The force constants are from frozen waves at 4 distinct wavevectors, on a superlattice that is at least 7 Å across.", "The LO–TO splitting is from Born charges and ε∞ found by perturbation theory in our DFT code with r²SCAN.", "The optical frequencies at Γ are without the shift of the longitudinal modes.", "The zone's boundary is listed only where a wave doubles the cell.", "The dispersion's lines are in the reciprocal axes of the conventional cell, and run from Γ up to the wave that doubles the primitive cell. A point with * is interpolated, which is least sure for the lowest branches, and can make a real mode imaginary. At ζ = 0 the longitudinal modes have their shift for that direction. On a superlattice under 10 Å across, a low mode with * can be off by half or more, as one was in our test of HfVGe.", "A negative frequency is an imaginary one.", "Wavevectors q are in the reciprocal axes of the conventional cell.", "The vibrations are calculated without spin–orbit coupling, which can shift them with such heavy atoms.", "The remaining notes are on the crystal's structure and ground state.", "With spin–orbit coupling a gap in r²SCAN is usually too narrow, so it needn't be nearer the real one than the gap without."], "caution": "Some of these results are doubtful; see the notes after them.", "structure": {"cell": {"a": 3.836, "c": 24.955}, "sites": [["Bi", "2a", 0, 0, 0], ["Bi", "2a", 0, 0, 0.1874], ["Bi", "2a", 0, 0, 0.3995], ["Ti", "2a", 0, 0, 0.6097], ["Nb", "2a", 0, 0, 0.7863], ["O", "2a", 0, 0, 0.5388], ["O", "2a", 0, 0, 0.6994], ["O", "2a", 0, 0, 0.862], ["O", "4b", 0, 0.5, 0.1251], ["O", "4b", 0, 0.5, 0.2762], ["O", "4b", 0, 0.5, 0.4501]], "relaxed_in": "r²SCAN", "starting_structure": "a calculated one from the Materials Project"}, "values": {"has_imaginary_modes": true, "most_imaginary_frequency_cm-1": -194, "most_imaginary_at": "q = (1/2, 1/2, 0)", "highest_frequency_cm-1": 983, "optical_frequencies_at_gamma_cm-1": [-167, -167, -49, -49, 25, 25, 50, 50, 62, 97, 97, 120, 144, 144, 163, 180, 180, 196, 199, 224, 224, 242, 242, 297, 309, 328, 328, 423, 436, 482, 482, 488, 560, 584, 584, 628, 628, 718, 816], "highest_longitudinal_frequency_at_gamma_cm-1": 837, "frequencies_at_zone_boundary_cm-1": {"q = (1/2, 1/2, 0)": [-194, -189, -189, -163, -83, -79, -49, 48, 61, 79, 105, 107, 128, 147, 161, 179, 189, 200, 238, 261, 274, 320, 320, 348, 348, 359, 360, 404, 408, 408, 417, 417, 419, 446, 523, 525, 540, 639, 655, 692, 817, 983], "q = (1/2, 0, 1/2)": [-167, -57, -25, 45, 48, 49, 66, 67, 82, 108, 119, 131, 140, 150, 175, 181, 197, 210, 219, 251, 258, 265, 274, 304, 311, 342, 382, 412, 419, 420, 427, 432, 461, 476, 480, 500, 568, 612, 631, 667, 776, 920], "q = (0, 0, 1)": [-166, -166, -43, -43, -31, -31, 48, 48, 52, 54, 56, 56, 86, 86, 133, 136, 136, 167, 186, 186, 199, 203, 216, 216, 249, 249, 297, 327, 327, 409, 423, 476, 482, 482, 556, 565, 584, 584, 628, 628, 770, 837]}, "dispersion_cm-1": {"(ζ, 0, 0)": {"ζ = 0": [-167, -95, -49, -6, 0, 0, 0, 25, 31, 50, 62, 86, 97, 120, 121, 144, 163, 167, 180, 196, 199, 204, 224, 236, 242, 297, 309, 311, 328, 423, 433, 436, 482, 482, 488, 560, 584, 593, 628, 718, 766, 816], "ζ = 1/2*": [-167, -57, -25, 45, 49, 53, 59, 66, 86, 106, 119, 131, 142, 148, 175, 181, 197, 210, 219, 251, 258, 265, 274, 304, 310, 342, 382, 411, 420, 420, 427, 431, 462, 474, 482, 500, 568, 612, 631, 667, 776, 920], "ζ = 1": [-166, -166, -43, -43, -31, -31, 48, 48, 52, 54, 56, 56, 86, 86, 133, 136, 136, 167, 186, 186, 199, 203, 216, 216, 249, 249, 297, 327, 327, 409, 423, 476, 482, 482, 556, 565, 584, 584, 628, 628, 770, 837]}, "(ζ, ζ, 0)": {"ζ = 0": [-167, -95, -49, -6, 0, 0, 0, 25, 31, 50, 62, 86, 97, 120, 121, 144, 163, 167, 180, 196, 199, 204, 224, 236, 242, 297, 309, 311, 328, 423, 433, 436, 482, 482, 488, 560, 584, 593, 628, 718, 766, 816], "ζ = 1/4*": [-149, -55, -54, -28, 25, 29, 49, 61, 80, 86, 93, 121, 137, 147, 152, 155, 172, 195, 229, 256, 272, 289, 295, 299, 304, 327, 350, 357, 397, 403, 404, 438, 445, 468, 488, 514, 562, 639, 641, 688, 786, 902], "ζ = 1/2": [-194, -189, -189, -163, -83, -79, -49, 48, 61, 79, 105, 107, 128, 147, 161, 179, 189, 200, 238, 261, 274, 320, 320, 348, 348, 359, 360, 404, 408, 408, 417, 417, 419, 446, 523, 525, 540, 639, 655, 692, 817, 983]}, "(0, 0, ζ)": {"ζ = 0": [-167, -167, -49, -49, 0, 0, 0, 25, 25, 50, 50, 82, 97, 97, 129, 144, 144, 167, 180, 180, 199, 204, 224, 224, 242, 242, 297, 328, 328, 409, 423, 476, 482, 482, 556, 565, 584, 584, 628, 628, 770, 837], "ζ = 1/2*": [-166, -166, -46, -46, -24, -24, 28, 41, 41, 51, 51, 73, 93, 93, 131, 140, 140, 167, 183, 183, 199, 204, 220, 220, 246, 246, 297, 327, 327, 409, 423, 476, 482, 482, 556, 565, 584, 584, 628, 628, 770, 837], "ζ = 1": [-166, -166, -43, -43, -31, -31, 48, 48, 52, 54, 56, 56, 86, 86, 133, 136, 136, 167, 186, 186, 199, 203, 216, 216, 249, 249, 297, 327, 327, 409, 423, 476, 482, 482, 556, 565, 584, 584, 628, 628, 770, 837]}}, "density_of_states": {"bin_width_cm-1": 50, "percent_of_modes": [5, 8, 9, 11, 6, 6, 7, 7, 7, 7, 3, 2, 4, 3, 0, 2, 1, 1, 1, 0], "percent_imaginary": 10.5}, "mean_frequency_cm-1": null, "zero_point_energy_meV_per_atom": null, "vibrational_entropy_J_per_K_mol_atoms": null, "isochoric_heat_capacity_J_per_K_mol_atoms": null}, "ground_state": {"method": "r²SCAN", "program": "our DFT code", "energy_above_hull_meV_per_atom": 56, "magnetic_order": "none"}, "notes_on_the_results": {"notes": ["There are imaginary modes at 4 of the 4 wavevectors that were calculated. The lowest calculated mode is 194i cm⁻¹ at q = (1/2, 1/2, 0). It has 100% of its kinetic energy on O, and moves the atoms mostly perpendicular to c. O moves furthest. So the crystal would distort at 0 K, unless zero-point motion prevents it. Heat can make such a structure stable, which harmonic phonons can't show.", "The sums over the modes don't count as values, since they need every mode to be real. With every imaginary mode, which is 10.5% of all, taken as a real one of the same size, the sums over the zone give a mean frequency of 301 cm⁻¹, a zero-point energy of 55.9 meV per atom, and at 298 K an entropy of 26.9 and a heat capacity of 20.2 J/(K·mol of atoms). The lowest gap in the spectrum runs from 718 to 766 cm⁻¹.", "The remaining notes are on the crystal's structure and ground state.", "The crystal lies 56 meV per atom above another structure of this formula, one from the Materials Project in space group P2_1.", "Without spin–orbit coupling, a wide gap in r²SCAN of an oxide of Bi is typically within about 10% of the measured edge of absorption."]}, "run_times": {"this_property": ["Our DFT code, r²SCAN single point (14 atoms, 200 k-points): 19 s on 4 vCPUs (AMD EPYC).", "Our DFT code, r²SCAN single point, 75 runs: from 9 s (14 atoms, 200 k-points) to 84 s (28 atoms, 100 k-points) on 16 vCPUs, summing to 37 min.", "Our DFT code, r²SCAN DFPT permittivity and Born charges with their ground state (14 atoms, 100 k-points, further k-points of its own for the field's response): 15 s on 16 vCPUs (Intel Xeon).", "phonopy, phonon spectrum and thermal properties from given force constants (14 atoms): 8 s on 4 vCPUs (Intel Xeon).", "phonopy, phonon density of states from given force constants (14 atoms): 3 s on 4 vCPUs (Intel Xeon).", "phonopy, phonon dispersion from given force constants (14 atoms): 2 s on 4 vCPUs (Intel Xeon).", "Together these used 10 vCPU-hours."]}}